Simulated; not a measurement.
{"formula": "BiScTe3", "space_group": "R3m", "property": "large polarons", "method": {"name": "r²SCAN+rVV10, by Fröhlich's model and Feynman's solution of it, from the band masses, the Born charges and the vibrations at Γ, with the response to a field in r²SCAN", "program": "dft", "known_error": "In our tests on six simple semiconductors and halides, the electrons' coupling lay within 20% of the value that follows from measurements in five (listed by Devreese, arXiv:cond-mat/0004497) and was half of it in CuCl (whose measured phonon we took from memory), and holes, edges of d or f bands and compounds of Pb, Bi or Po weren't tested."}, "notes": ["Spin–orbit coupling is left out. Where an edge is made of the levels of Bi or Te, other than s levels, it can change that carrier's mass severalfold, and the other values change with the mass.", "Masses are in electron masses, at the polar phonons' energy from each band edge, and α is the Fröhlich coupling. The model leaves out short-range forces, which can trap a carrier whatever its α.", "Here k is in the reciprocal vectors of the cell that is given.", "The remaining notes are on the crystal's structure and ground state.", "Without spin–orbit coupling, the gap in r²SCAN+rVV10 of a compound of Pb, Bi or Po can be far wider than the real one, as it is in PbTe and Bi₂Te₃.", "With spin–orbit coupling a gap in r²SCAN+rVV10 is usually too narrow, so it needn't be nearer the real one than the gap without."], "caution": "Some of these results are doubtful; see the notes after them.", "values": {"electron_frohlich_coupling": 1.31, "electron_polaron_binding_meV": 21, "electron_polaron_mass_m_e": 1.5, "hole_frohlich_coupling": 0.868, "hole_polaron_binding_meV": 14, "hole_polaron_mass_m_e": 0.62, "mean_longitudinal_polar_phonon_meV": 16}, "structure": {"cell": {"a": 4.248, "c": 30.965}, "sites": [["Bi", "3a", 0, 0, 0], ["Sc", "3a", 0, 0, 0.2038], ["Te", "3a", 0, 0, 0.3895], ["Te", "3a", 0, 0, 0.5946], ["Te", "3a", 0, 0, 0.8221]], "relaxed_in": "r²SCAN+rVV10", "starting_structure": "a calculated one, made by putting other elements into a structure from the Materials Project or the Crystallography Open Database and relaxing it with the learned potential PET-OMat"}, "ground_state": {"method": "r²SCAN+rVV10", "program": "dft", "energy_above_hull_meV_per_atom": 23, "magnetic_order": "none"}, "notes_on_the_results": {"notes": ["ε∞ is 14.87 and ε₀ is 34.3, and 1/ε∞ − 1/ε₀, as a mean over directions, is 0.0366. The longitudinal polar modes that screen most lie between 6 and 26 meV. One mean stands for them only roughly.", "Electrons, at the zone-boundary point k = (0, 0.5, 1): the conductivity mass is 1.1, and α uses ⟨√m⟩² = 1.3. Summed over the polar modes, α is 1.31, and with a mean phonon of 16 meV the length √(ħ/2mω) is 13.5 Å. The polaron is bound by 20.9 meV, and its mass is 1.5. With the band's anisotropy, the coupling is taken to add to the polaron's mass as α = 1.51 would in a round band. By direction and band, the masses run from about 0.67 to 6.7 or more, so one mass stands for them only roughly.", "Holes, at the zone-boundary point k = (0, 0, 1.5): the conductivity mass is 0.52, and α uses ⟨√m⟩² = 0.59. Summed over the polar modes, α is 0.87, and with a mean phonon of 16 meV the length √(ħ/2mω) is 20.3 Å. The polaron is bound by 13.8 meV, and its mass is 0.62. With the band's anisotropy, the coupling is taken to add to the polaron's mass as α = 1.00 would in a round band. By direction and band, the masses run from about 0.26 to 0.92 or more, so one mass stands for them only roughly.", "With so narrow a calculated gap, ε∞ and a light band's mass can be far off, and the polarons' values with them.", "Spin–orbit coupling closes the gap in r²SCAN+rVV10, so these values, which leave it out, may be far off."]}, "run_times": {"this_property": ["r²SCAN+rVV10 finite-difference Γ-point phonons with their ground state (5 atoms, 169 k-points): 25 s on 16 vCPUs (AMD EPYC).", "r²SCAN DFPT permittivity and Born charges with their ground state (5 atoms, 169 k-points, further k-points of its own for the field's response): 39 s on 16 vCPUs (AMD EPYC).", "r²SCAN+rVV10 single point with band energies, 3 runs (5 atoms, 64 k-points): from 9 s (bands at 12 k-points) to 17 s (bands at 98 k-points) on 4 vCPUs (AMD EPYC), summing to 40 s.", "Together these used 20 vCPU-minutes."]}}